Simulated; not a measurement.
{"formula": "Rb2MoSe2S", "space_group": "C2/m", "property": "refractive index and optical absorption", "method": {"name": "r²SCAN+rVV10 by independent particles, moved to HSE06's gap, without excitons, local fields, phonons or spin–orbit coupling", "program": "dft", "known_error": "We have no test on magnets, and in our tests on 54 other crystals with direct gaps over 1.2 eV, it missed the refractive index measured below the gap by 3% on average."}, "notes": ["The onsets share the error of HSE06's gap. In our one test on a magnet of a 4d or 5d metal HSE06's gap was about 2 eV wider than the measured one, and in 44 magnetic insulators of 3d metals it missed by 0.7 eV on average.", "Coordinates of k are in the reciprocal axes of the conventional cell.", "The remaining notes are on the crystal's structure and ground state.", "Without a U, the gap in r²SCAN+rVV10 of a compound with moments on an open d shell can be several times too narrow.", "r²SCAN+rVV10 can choose the wrong magnetic order, or give one to a crystal that really has none."], "caution": "Some of these results are doubtful; see the notes after them.", "values": {"refractive_index_at_long_wavelengths": 2.31, "electronic_permittivity": 5.38, "refractive_index_at_589_nm": 2.66, "refractive_index_at_589_nm_by_polarisation": {"along b": 2.07, "at 22° from a": 2.35, "at 58° from c": 3.57}, "birefringence_at_long_wavelengths": 0.336, "birefringence_at_589_nm": 1.502, "abbe_number": null, "onset_of_direct_absorption_at_1_per_μm_eV": 1.29, "onset_above_band_gap_eV": 0.07, "onset_of_direct_absorption_at_10_per_μm_eV": 1.42, "direct_absorption_at_589_nm_per_μm": 3.3, "efficiency_of_an_ideal_solar_cell_0.5_μm_thick_by_direct_absorption_percent": 27.7}, "structure": {"cell": {"a": 13.795, "b": 7.067, "c": 9.941, "beta": 125.58}, "sites": [["Rb", "4i", 0.0841, 0, 0.356], ["Rb", "4i", 0.2936, 0, 0.1812], ["Mo", "4i", 0.3954, 0, 0.837], ["Se", "4i", 0.1996, 0, 0.7703], ["Se", "4i", 0.3926, 0, 0.5966], ["S", "4g", 0, 0.2427, 0]], "relaxed_in": "r²SCAN+rVV10", "starting_structure": "a calculated one from the Open Quantum Materials Database"}, "ground_state": {"method": "r²SCAN+rVV10", "program": "dft", "energy_above_hull_meV_per_atom": 31, "magnetic_order": "antiferromagnetic"}, "notes_on_the_results": {"notes": ["Every transition is moved up by 0.72 eV, which makes the least direct gap 1.28 eV, as in HSE06. The band gap in HSE06 is 1.22 eV, and without phonons nothing is absorbed between the two.", "The transition across r²SCAN+rVV10's least direct gap, at the zone-boundary point k = (1, 0, −0.5), is weak: its Kane energy 2|p|²/m is 0.07 eV, as a mean over polarisations. The first transition at that point whose mean Kane energy is 1 eV or more lies 2.39 eV higher.", "The polarisations' onsets lie close together: their spread, from where one reaches 1 per μm to where all do, is 0.07 eV.", "Up to 8 eV, the mean ε₂, smoothed by 0.1 eV, has 8 peaks, of which the lowest in energy and the most prominent are 2.9 at 1.4 eV, 2.3 at 2.2 eV, 6.3 at 3.9 eV and 6.6 at 4.6 eV.", "Light of 589 nm lies above the direct gap, so the index there is the real part of a complex one, which we haven't tested and which can change fast with the wavelength. The mean index rises by 0.0302 from 656 to 486 nm, for an Abbe number of 55.6, which doesn't count, since the crystal absorbs at or near those wavelengths.", "The mean indices, the absorption, its onsets and the efficiency are from n and k averaged over the three principal polarisations, whose permittivities are the eigenvalues of the complex tensor. The electronic permittivity is the mean of those eigenvalues in the static limit, and so needn't be the mean index squared. At 589 nm the three polarisations have indices of 2.07, 2.35 and 3.57, and coefficients 4πk/λ of 1.1, 1.1 and 7.6 per μm. Where the polarisations differ much, a real film or powder can be far from their mean, depending on its grains' size and orientation.", "Sunlight (AM1.5G) offers 39.1 mA/cm² above the band gap of 1.22 eV, of which a film 500 nm thick on a mirror, with no reflection at its front, absorbs 32.7 by direct transitions. With only the radiative loss of a perfect absorber with that gap, a film's efficiency would be 27.7%. That is as uncertain as the absorption near the edge.", "The shift exceeds the gap that it corrects, so the strength of the absorption near the edge is uncertain. Where that absorption is strong, the index is uncertain too, even at long wavelengths. In a magnet one shift for all transitions is crude, and those within an ion's own shell, which colour many such crystals, are missing.", "HSE06 can hold up moments and open a false gap in a compound of a 4d or 5d metal that is really a metal, as many ruthenates and molybdates are."]}, "run_times": {"this_property": ["HSE06 single point with band energies (12 atoms, 3×3×3 k-mesh, bands at 6 k-points, spin-polarised): 1.9 min on 16 vCPUs (Intel Xeon).", "r²SCAN+rVV10 single point with independent-particle optics (12 atoms, 108 k-points, 149 bands, k·p interpolation between the k-points, spin-polarised): 83 s on 16 vCPUs (AMD EPYC).", "r²SCAN+rVV10 single point with independent-particle optics (12 atoms, 108 k-points, 1 k-point for the optics, 30 empty bands, spin-polarised): 2.7 min on 16 vCPUs (Intel Xeon).", "Together these used 95 vCPU-minutes."]}}